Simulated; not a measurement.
{"formula": "ScZrCo", "space_group": "Cmc2_1", "property": "relaxed structure and formation energy", "method": {"name": "r²SCAN", "program": "dft", "known_error": "On magnetic metals in our tests, it missed measured formation enthalpies by 0.08 eV per atom and volumes by 2% on average. Its competing phases and elements may have used any of our builds. Put on one zero, their energies agreed within 0.13 meV per atom in nine of ten, but about one magnetic run in fifty ended in another state."}, "notes": ["DFT took every step of the relaxation. No distortion of lower symmetry was looked for, except any that an order of spins or orbitals brings, so the crystal may be unstable against one.", "The hull is built from a list of measured and predicted phases of these elements, in the same method. Most of those were relaxed by a learned potential and then loosely by DFT, which in a few left the potential's cell as it was.", "In our tests the cohesive energies of 22 transition metals missed by 0.4 eV per atom on average, and a compound carries its elements' errors in proportion.", "The states at the Fermi level are averaged over about 0.1 eV.", "The formation energy is relative to hcp Sc (ferromagnetic in r²SCAN, unlike the real metal; the moments lower that metal by about 40 meV per Sc atom), ω-Zr (lower in r²SCAN than its usual form) and ferromagnetic fcc Co (lower in r²SCAN than its usual form).", "r²SCAN puts the magnetic metals Cr, Fe and Co too low in energy beside many of their compounds, so one that has been made can seem unstable, most of all where that element is among its competing phases. In our tests, the formation energies of CoSb, Co₂P, Zr₂Co, HfCo₂, FeGe, FeSi and Cr₃Si lay about 0.1 to 0.2 eV per atom above measured ones, but those of Pt's alloys with Cr or Fe (CrPt₃, FePt, FePt₃ and Fe₃Pt) lay about as far below.", "r²SCAN can give a metal moments that are too large, or that the real one lacks, and can choose the wrong order."], "caution": "Some of these results are doubtful; see the notes after them.", "structure": {"cell": {"a": 3.277, "b": 11.329, "c": 6.246}, "sites": [["Sc", "4a", 0, 0.2085, 0], ["Zr", "4a", 0, 0.4785, 0.1811], ["Co", "4a", 0, 0.1149, 0.4033]], "relaxed_in": "r²SCAN", "before_relaxation": {"source": "a calculated one from the Alexandria database", "space_group": "Cmc2_1", "cell": {"a": 3.36, "b": 10.974, "c": 6.237}, "sites": [["Sc", "4a", 0, 0.2103, 0], ["Zr", "4a", 0, 0.4841, 0.2025], ["Co", "4a", 0, 0.1115, 0.4308]]}}, "values": {"formation_energy_eV_per_atom": -0.117, "energy_above_hull_meV_per_atom": 116, "cohesive_energy_eV_per_atom": 4.93, "band_gap_eV": 0.0, "states_at_fermi_level_per_eV_per_atom": 0.94, "unenhanced_sommerfeld_coefficient_mJ_per_K2_per_mol_of_atoms": 2.22, "density_g_per_cm3": 5.59, "volume_Å3_per_atom": 19.33, "magnetic_order": "antiferromagnetic", "kind_of_order_is_decided_in_this_method": true, "net_moment_μB_per_formula_unit": 0.0, "dimensions_of_bonding": 3, "is_polar": true, "nearest_neighbours_Å": {"Zr–Co": 2.61, "Sc–Co": 2.66}, "neighbours": {"Sc": "3 Co (2 at 2.66 and 1 at 2.73 Å), 5 Zr (1 at 3.26, 2 at 3.28 and 2 at 3.34 Å) and 6 Sc (2 at 3.28 and 4 at 3.65 Å)", "Zr": "4 Co (2 at 2.61 and 2 at 2.65 Å), 4 Zr (2 at 3.16 and 2 at 3.28 Å) and 5 Sc (1 at 3.26, 2 at 3.28 and 2 at 3.34 Å)", "Co": "4 Zr (2 at 2.61 and 2 at 2.65 Å) and 3 Sc (2 at 2.66 and 1 at 2.73 Å)"}, "shortest_distances_of_other_pairs_Å": {"Co–Co": 3.28}, "lowest_mixture_of_other_formulas": [{"formula": "ScZrCo2", "space_group": "Fm-3m", "share_of_atoms": 0.667, "formation_energy_eV_per_atom": -0.344, "structure_is_from": "the Materials Project"}, {"formula": "ScZr8", "space_group": "P6/mmm", "share_of_atoms": 0.188, "formation_energy_eV_per_atom": -0.02, "structure_is_by_analogy": true}, {"formula": "Sc", "share_of_atoms": 0.146}], "energy_above_that_mixture_meV_per_atom": 116}, "notes_on_the_results": {"notes": ["Started from a learned potential's guess instead, DFT relaxes the crystal into another form, which isn't clearly lower.", "Another structure of this formula, one from our own calculations in space group Pnma, lies 60 meV per atom below the crystal. That structure has a formation energy of −0.178 eV per atom and 18.4 Å³ per atom, and is listed with 12 atoms in its primitive cell. On its own mesh of k-points, that structure's gap is zero in r²SCAN."]}, "run_times": {"relaxation_and_ground_state": ["The learned potential PET-OMat, first guess at the structure, which DFT may not use (6 atoms): 12 s on 4 vCPUs (AMD EPYC).", "r²SCAN single point, 18 runs: from 21 s (6 atoms, 288 k-points, light settings) to 2.3 min (12 atoms, 144 k-points, spin-polarised, light settings) on 4 vCPUs (Intel Xeon), summing to 16 min.", "r²SCAN single point, 9 runs (spin-polarised): from 14 s (12 atoms, 192 k-points, light settings) to 2.6 min (24 atoms, 72 k-points, light settings) on 16 vCPUs, summing to 6.4 min.", "r²SCAN relaxation, 2 runs (6 atoms): 59 s (384 k-points, 5 steps) and 2.3 min (144 k-points, spin-polarised, 6 steps) on 4 vCPUs (Intel Xeon).", "r²SCAN relaxation, 2 runs (6 atoms, 400 k-points, spin-polarised, 4 steps): 23 to 39 s each on 16 vCPUs (Intel Xeon).", "r²SCAN single point with band energies (6 atoms, 750 k-points, bands at 501 k-points, spin-polarised): 75 s on 16 vCPUs (Intel Xeon).", "Together these used 3.6 vCPU-hours."]}}